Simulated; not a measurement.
{"material": "amorphous Dy₀.₇Hf₀.₃O₁.₆₅ on 4H-SiC", "family": "amorphous insulators on GaN and silicon carbide", "design": {"channel": "4H-SiC", "host": "Dy", "guest": "Hf", "share": 0.3, "nitrogen": 0}, "what": "one periodic stack of amorphous Dy₀.₇Hf₀.₃O₁.₆₅ and 4H-SiC(0001), with two interfaces", "formula": "Dy24Hf10C120H24O68Si120", "method": "Quenched from the melt with the learned potential PET-MAD, and partly relaxed in r²SCAN (our DFT code) with the channel's inner planes held. The barriers use this stack's line-up, HSE06 edges for the channel, and dielectric-dependent PBE0 edges for the vibrating glass. The channel is two mirrored halves, whose backs are capped with hydrogen and face each other across a gap.", "check_against_measurements": {"summary": "Barriers for holes were compared with 18 photoemission values from three groups, mostly of simple oxides on GaN. A change of insulator within one group's values was 0.63 eV off, against 1.03 eV for predicting no change, but among the metal oxides alone it was hardly better than predicting no change. Barriers for electrons failed the same check (1.6 eV off, no better than no change), and oxynitrides, the interface's own dipole and the other properties are unchecked.", "properties": {"barrier for holes": {"bar": "missed, with an error in a change of 0.63 eV, where 0.5 was allowed and predicting no change gives 1.03", "least_change_taken_as_resolved": "0.65 eV"}}, "failed": {"barrier for electrons": "an error in a change of 1.63 eV, against a bar of 0.50 and 1.60 for predicting no change"}}, "known_limit": "Against 12 measured cases on GaN and SiC, ten of this method's conduction edges were within about 0.8 eV, as often high as low. MgO's was about 3 eV too low, and that of an oxide of Al and Ti 1.5 eV too high. So a change in the barrier for electrons between insulators was no better than predicting none. Where our DFT code holds a lanthanide's 4f shell in the core, it uses pslibrary's PAW files with an added f projector. That projector was set by agreement with VASP, so a repeat in VASP isn't wholly independent.", "caveats": ["The learned potential treated Dy as Y. DFT has Dy with its 4f shell in the core, so the edges leave out any 4f levels.", "By our own rule, a cell is partly crystallised if its cations' strongest Bragg peak is over half a perfect crystal's. Glassy ones have 0.15 to 0.4 of it, and some lie between.", "The hybrid's gaps of these glasses can miss those of real films by about 2 eV either way. Silica's is 9.9 eV against a measured 8.9 (Afanas'ev and Stesmans, 2000), and MgO's barriers on GaN are 2.3 eV for holes and 0.1 for electrons, against a measured 1.2 and 2.8 (Supardan and colleagues, 2019)."], "quench_ps": 13.8, "partly_crystallised": false, "strongest_bragg_peak_of_the_cations": 0.448, "barriers_ev": {"electrons": 0.236, "holes": 2.497}, "r2scan_gap_at_one_k_point_ev": 1.737, "largest_force_left_ev_angstrom": 0.108, "structure_from_learned_potential": {"lattice_angstrom": [[9.228, 5.328, 0.0], [-9.228, 5.328, 0.0], [0.0, 0.0, 44.86]], "sites_fractional": [["Si", 0.0041, 0.5027, 0.6113], ["Si", 0.1625, 0.8396, 0.6123], ["Si", 0.9954, 0.0055, 0.6082], ["Si", 0.1695, 0.3371, 0.6094], ["Si", 0.3376, 0.6703, 0.6112], ["Si", 0.3284, 0.1682, 0.6128], ["Si", 0.5007, 0.5037, 0.6124], ["Si", 0.6656, 0.8388, 0.6105], ["Si", 0.4955, 0.9986, 0.6117], ["Si", 0.6624, 0.3319, 0.6128], ["Si", 0.8308, 0.6704, 0.6118], ["Si", 0.8334, 0.1705, 0.6111], ["C", 0.1675, 0.6727, 0.5982], ["C", 0.3299, 0.0028, 0.5981], ["C", 0.1672, 0.169, 0.5961], ["C", 0.3363, 0.5034, 0.5967], ["C", 0.4994, 0.8366, 0.5962], ["C", 0.4976, 0.3341, 0.5985], ["C", 0.6655, 0.669, 0.5973], ["C", 0.8302, 0.0047, 0.5957], ["C", 0.6645, 0.1682, 0.5979], ["C", 0.8323, 0.5008, 0.599], ["C", 0.9969, 0.8355, 0.597], ["C", 0.0005, 0.3361, 0.5965], ["Si", 0.1669, 0.6681, 0.5554], ["Si", 0.3325, 0.0004, 0.5554], ["Si", 0.1675, 0.1672, 0.5544], ["Si", 0.3345, 0.5009, 0.5548], ["Si", 0.4999, 0.8339, 0.5548], ["Si", 0.4993, 0.3332, 0.5556], ["Si", 0.6661, 0.6667, 0.5551], ["Si", 0.8323, 0.0009, 0.5543], ["Si", 0.6662, 0.1669, 0.5554], ["Si", 0.8328, 0.4997, 0.5556], ["Si", 0.9994, 0.8331, 0.5548], ["Si", 0.9998, 0.3338, 0.5547], ["C", 0.1667, 0.5, 0.5408], ["C", 0.3333, 0.8333, 0.5408], ["C", 0.1667, 1.0, 0.5408], ["C", 0.3333, 0.3333, 0.5408], ["C", 0.5, 0.6667, 0.5408], ["C", 0.5, 0.1667, 0.5408], ["C", 0.6667, 0.5, 0.5408], ["C", 0.8333, 0.8333, 0.5408], ["C", 0.6667, 1.0, 0.5408], ["C", 0.8333, 0.3333, 0.5408], ["C", 0.0, 0.6667, 0.5408], ["C", 0.0, 0.1667, 0.5408], ["Si", 0.1667, 0.5, 0.4986], ["Si", 0.3333, 0.8333, 0.4986], ["Si", 0.1667, 1.0, 0.4986], ["Si", 0.3333, 0.3333, 0.4986], ["Si", 0.5, 0.6667, 0.4986], ["Si", 0.5, 0.1667, 0.4986], ["Si", 0.6667, 0.5, 0.4986], ["Si", 0.8333, 0.8333, 0.4986], ["Si", 0.6667, 1.0, 0.4986], ["Si", 0.8333, 0.3333, 0.4986], ["Si", 0.0, 0.6667, 0.4986], ["Si", 0.0, 0.1667, 0.4986], ["C", 0.1667, 0.6667, 0.4846], ["C", 0.3333, 0.0, 0.4846], ["C", 0.1667, 0.1667, 0.4846], ["C", 0.3333, 0.5, 0.4846], ["C", 0.5, 0.8333, 0.4846], ["C", 0.5, 0.3333, 0.4846], ["C", 0.6667, 0.6667, 0.4846], ["C", 0.8333, 0.0, 0.4846], ["C", 0.6667, 0.1667, 0.4846], ["C", 0.8333, 0.5, 0.4846], ["C", 0.0, 0.8333, 0.4846], ["C", 0.0, 0.3333, 0.4846], ["Si", 0.1667, 0.6667, 0.4425], ["Si", 0.3333, 0.0, 0.4425], ["Si", 0.1667, 0.1667, 0.4425], ["Si", 0.3333, 0.5, 0.4425], ["Si", 0.5, 0.8333, 0.4425], ["Si", 0.5, 0.3333, 0.4425], ["Si", 0.6667, 0.6667, 0.4425], ["Si", 0.8333, 0.0, 0.4425], ["Si", 0.6667, 0.1667, 0.4425], ["Si", 0.8333, 0.5, 0.4425], ["Si", 0.0, 0.8333, 0.4425], ["Si", 0.0, 0.3333, 0.4425], ["C", 1.0, 0.5, 0.4286], ["C", 0.1667, 0.8333, 0.4286], ["C", 0.0, 0.0, 0.4286], ["C", 0.1667, 0.3333, 0.4286], ["C", 0.3333, 0.6667, 0.4286], ["C", 0.3333, 0.1667, 0.4286], ["C", 0.5, 0.5, 0.4286], ["C", 0.6667, 0.8333, 0.4286], ["C", 0.5, 1.0, 0.4286], ["C", 0.6667, 0.3333, 0.4286], ["C", 0.8333, 0.6667, 0.4286], ["C", 0.8333, 0.1667, 0.4286], ["Si", 1.0, 0.5, 0.3864], ["Si", 0.1667, 0.8333, 0.3864], ["Si", 0.0, 0.0, 0.3864], ["Si", 0.1667, 0.3333, 0.3864], ["Si", 0.3333, 0.6667, 0.3864], ["Si", 0.3333, 0.1667, 0.3864], ["Si", 0.5, 0.5, 0.3864], ["Si", 0.6667, 0.8333, 0.3864], ["Si", 0.5, 1.0, 0.3864], ["Si", 0.6667, 0.3333, 0.3864], ["Si", 0.8333, 0.6667, 0.3864], ["Si", 0.8333, 0.1667, 0.3864], ["C", 0.1667, 0.6667, 0.3723], ["C", 0.3333, 0.0, 0.3723], ["C", 0.1667, 0.1667, 0.3723], ["C", 0.3333, 0.5, 0.3723], ["C", 0.5, 0.8333, 0.3723], ["C", 0.5, 0.3333, 0.3723], ["C", 0.6667, 0.6667, 0.3723], ["C", 0.8333, 0.0, 0.3723], ["C", 0.6667, 0.1667, 0.3723], ["C", 0.8333, 0.5, 0.3723], ["C", 0.0, 0.8333, 0.3723], ["C", 0.0, 0.3333, 0.3723], ["H", 0.1667, 0.6667, 0.3485], ["H", 0.3333, 0.0, 0.3485], ["H", 0.1667, 0.1667, 0.3485], ["H", 0.3333, 0.5, 0.3485], ["H", 0.5, 0.8333, 0.3485], ["H", 0.5, 0.3333, 0.3485], ["H", 0.6667, 0.6667, 0.3485], ["H", 0.8333, 0.0, 0.3485], ["H", 0.6667, 0.1667, 0.3485], ["H", 0.8333, 0.5, 0.3485], ["H", 0.0, 0.8333, 0.3485], ["H", 0.0, 0.3333, 0.3485], ["Si", 0.0006, 0.5053, 0.9983], ["Si", 0.1677, 0.84, 0.9993], ["Si", 0.0012, 0.0023, 0.0031], ["Si", 0.1689, 0.3355, 0.9992], ["Si", 0.3315, 0.6665, 0.0001], ["Si", 0.3457, 0.1725, 0.0003], ["Si", 0.5025, 0.5042, 0.9992], ["Si", 0.6694, 0.8349, 0.9976], ["Si", 0.4995, 0.9976, 0.9986], ["Si", 0.6736, 0.3417, 0.0001], ["Si", 0.834, 0.6671, 0.9994], ["Si", 0.8349, 0.1707, 0.9983], ["C", 0.1673, 0.6713, 0.0136], ["C", 0.3362, 0.0022, 0.0143], ["C", 0.1721, 0.1695, 0.0133], ["C", 0.3339, 0.501, 0.0141], ["C", 0.5014, 0.8329, 0.0132], ["C", 0.5054, 0.3401, 0.0144], ["C", 0.6683, 0.6694, 0.0134], ["C", 0.8344, 0.0033, 0.0137], ["C", 0.6666, 0.1678, 0.013], ["C", 0.8373, 0.5043, 0.015], ["C", 0.0002, 0.8353, 0.0142], ["C", 0.0023, 0.3369, 0.0127], ["Si", 0.1666, 0.6674, 0.0556], ["Si", 0.3342, 0.0002, 0.0559], ["Si", 0.1675, 0.1671, 0.0561], ["Si", 0.3334, 0.5003, 0.0559], ["Si", 0.5003, 0.8333, 0.0554], ["Si", 0.5013, 0.3348, 0.0561], ["Si", 0.6666, 0.6669, 0.0555], ["Si", 0.8331, 0.0003, 0.0559], ["Si", 0.6665, 0.1667, 0.0553], ["Si", 0.834, 0.5006, 0.0561], ["Si", 0.9998, 0.8333, 0.0563], ["Si", 0.0002, 0.3343, 0.0552], ["C", 0.1667, 0.5, 0.07], ["C", 0.3333, 0.8333, 0.07], ["C", 0.1667, 1.0, 0.07], ["C", 0.3333, 0.3333, 0.07], ["C", 0.5, 0.6667, 0.07], ["C", 0.5, 0.1667, 0.07], ["C", 0.6667, 0.5, 0.07], ["C", 0.8333, 0.8333, 0.07], ["C", 0.6667, 1.0, 0.07], ["C", 0.8333, 0.3333, 0.07], ["C", 0.0, 0.6667, 0.07], ["C", 0.0, 0.1667, 0.07], ["Si", 0.1667, 0.5, 0.1123], ["Si", 0.3333, 0.8333, 0.1123], ["Si", 0.1667, 1.0, 0.1123], ["Si", 0.3333, 0.3333, 0.1123], ["Si", 0.5, 0.6667, 0.1123], ["Si", 0.5, 0.1667, 0.1123], ["Si", 0.6667, 0.5, 0.1123], ["Si", 0.8333, 0.8333, 0.1123], ["Si", 0.6667, 1.0, 0.1123], ["Si", 0.8333, 0.3333, 0.1123], ["Si", 0.0, 0.6667, 0.1123], ["Si", 0.0, 0.1667, 0.1123], ["C", 0.1667, 0.6667, 0.1263], ["C", 0.3333, 0.0, 0.1263], ["C", 0.1667, 0.1667, 0.1263], ["C", 0.3333, 0.5, 0.1263], ["C", 0.5, 0.8333, 0.1263], ["C", 0.5, 0.3333, 0.1263], ["C", 0.6667, 0.6667, 0.1263], ["C", 0.8333, 0.0, 0.1263], ["C", 0.6667, 0.1667, 0.1263], ["C", 0.8333, 0.5, 0.1263], ["C", 0.0, 0.8333, 0.1263], ["C", 0.0, 0.3333, 0.1263], ["Si", 0.1667, 0.6667, 0.1684], ["Si", 0.3333, 0.0, 0.1684], ["Si", 0.1667, 0.1667, 0.1684], ["Si", 0.3333, 0.5, 0.1684], ["Si", 0.5, 0.8333, 0.1684], ["Si", 0.5, 0.3333, 0.1684], ["Si", 0.6667, 0.6667, 0.1684], ["Si", 0.8333, 0.0, 0.1684], ["Si", 0.6667, 0.1667, 0.1684], ["Si", 0.8333, 0.5, 0.1684], ["Si", 0.0, 0.8333, 0.1684], ["Si", 0.0, 0.3333, 0.1684], ["C", 1.0, 0.5, 0.1823], ["C", 0.1667, 0.8333, 0.1823], ["C", 0.0, 0.0, 0.1823], ["C", 0.1667, 0.3333, 0.1823], ["C", 0.3333, 0.6667, 0.1823], ["C", 0.3333, 0.1667, 0.1823], ["C", 0.5, 0.5, 0.1823], ["C", 0.6667, 0.8333, 0.1823], ["C", 0.5, 1.0, 0.1823], ["C", 0.6667, 0.3333, 0.1823], ["C", 0.8333, 0.6667, 0.1823], ["C", 0.8333, 0.1667, 0.1823], ["Si", 1.0, 0.5, 0.2245], ["Si", 0.1667, 0.8333, 0.2245], ["Si", 0.0, 0.0, 0.2245], ["Si", 0.1667, 0.3333, 0.2245], ["Si", 0.3333, 0.6667, 0.2245], ["Si", 0.3333, 0.1667, 0.2245], ["Si", 0.5, 0.5, 0.2245], ["Si", 0.6667, 0.8333, 0.2245], ["Si", 0.5, 1.0, 0.2245], ["Si", 0.6667, 0.3333, 0.2245], ["Si", 0.8333, 0.6667, 0.2245], ["Si", 0.8333, 0.1667, 0.2245], ["C", 0.1667, 0.6667, 0.2386], ["C", 0.3333, 0.0, 0.2386], ["C", 0.1667, 0.1667, 0.2386], ["C", 0.3333, 0.5, 0.2386], ["C", 0.5, 0.8333, 0.2386], ["C", 0.5, 0.3333, 0.2386], ["C", 0.6667, 0.6667, 0.2386], ["C", 0.8333, 0.0, 0.2386], ["C", 0.6667, 0.1667, 0.2386], ["C", 0.8333, 0.5, 0.2386], ["C", 0.0, 0.8333, 0.2386], ["C", 0.0, 0.3333, 0.2386], ["H", 0.1667, 0.6667, 0.2624], ["H", 0.3333, 0.0, 0.2624], ["H", 0.1667, 0.1667, 0.2624], ["H", 0.3333, 0.5, 0.2624], ["H", 0.5, 0.8333, 0.2624], ["H", 0.5, 0.3333, 0.2624], ["H", 0.6667, 0.6667, 0.2624], ["H", 0.8333, 0.0, 0.2624], ["H", 0.6667, 0.1667, 0.2624], ["H", 0.8333, 0.5, 0.2624], ["H", 0.0, 0.8333, 0.2624], ["H", 0.0, 0.3333, 0.2624], ["O", 0.3159, 0.8073, 0.8518], ["Dy", 0.5912, 0.4456, 0.7478], ["O", 0.8535, 0.5339, 0.7543], ["O", 0.8348, 0.691, 0.9044], ["O", 0.5109, 0.5015, 0.6496], ["O", 0.3073, 0.2161, 0.8517], ["Dy", 0.8602, 0.0177, 0.7309], ["Dy", 0.0388, 0.4868, 0.7372], ["O", 0.6329, 0.3442, 0.7918], ["O", 0.0596, 0.8719, 0.8506], ["O", 0.6669, 0.5085, 0.7001], ["O", 0.3819, 0.2141, 0.7602], ["O", 0.9945, 0.262, 0.7507], ["O", 0.2009, 0.3151, 0.7911], ["O", 0.2039, 0.0494, 0.714], ["O", 0.2824, 0.3307, 0.9094], ["O", 0.862, 0.3243, 0.7], ["Hf", 0.3409, 0.4991, 0.9367], ["O", 0.8611, 0.2855, 0.8092], ["Dy", 0.2854, 0.814, 0.7993], ["O", 0.4936, 0.51, 0.9628], ["Dy", 0.1288, 0.2403, 0.8706], ["O", 0.6891, 0.7405, 0.8475], ["O", 0.9915, 0.017, 0.644], ["O", 0.3677, 0.8717, 0.7126], ["O", 0.8718, 0.5427, 0.8507], ["O", 0.6805, 0.8456, 0.962], ["Dy", 0.9575, 0.7649, 0.7421], ["O", 0.2823, 0.0206, 0.8111], ["O", 0.839, 0.6643, 0.9638], ["O", 0.016, 0.5017, 0.6483], ["Hf", 0.9638, 0.184, 0.7933], ["Dy", 0.8708, 0.507, 0.8025], ["O", 0.3684, 0.1824, 0.9645], ["O", 0.5126, 0.1913, 0.707], ["Hf", 0.0691, 0.9523, 0.8076], ["O", 0.318, 0.1708, 0.6506], ["Dy", 0.2287, 0.7158, 0.6779], ["O", 0.9091, 0.8625, 0.7014], ["O", 0.375, 0.6565, 0.905], ["O", 0.1684, 0.865, 0.7633], ["Dy", 0.1097, 0.5794, 0.8625], ["Dy", 0.6856, 0.7671, 0.7967], ["O", 0.8945, 0.7503, 0.7989], ["Hf", 0.3094, 0.5327, 0.7983], ["Dy", 0.6437, 0.1102, 0.6806], ["O", 0.4722, 0.7582, 0.8052], ["Dy", 0.4052, 0.2789, 0.8088], ["O", 0.0047, 0.0833, 0.827], ["O", 0.0421, 0.1588, 0.6984], ["O", 0.6656, 0.0805, 0.902], ["O", 0.6855, 0.7391, 0.7471], ["Dy", 0.7923, 0.0122, 0.929], ["O", 0.3183, 0.6533, 0.9635], ["Dy", 0.5591, 0.1795, 0.9339], ["O", 0.3966, 0.3855, 0.7136], ["Hf", 0.0905, 0.9837, 0.6759], ["O", 0.3467, 0.672, 0.6468], ["Hf", 0.0286, 0.3166, 0.675], ["O", 0.1821, 0.3324, 0.9627], ["O", 0.0731, 0.6471, 0.907], ["O", 0.2949, 0.5236, 0.8436], ["O", 0.6601, 0.9442, 0.7088], ["O", 0.2801, 0.6184, 0.7596], ["O", 0.0304, 0.6622, 0.7072], ["O", 0.7586, 0.0134, 0.7816], ["O", 0.6519, 0.3261, 0.6506], ["Dy", 0.6319, 0.1368, 0.7984], ["O", 0.7344, 0.3758, 0.9074], ["O", 0.4884, 0.9946, 0.6476], ["O", 0.4872, 0.9856, 0.9622], ["O", 0.5597, 0.1408, 0.8424], ["O", 0.1652, 0.8542, 0.9634], ["Hf", 0.8587, 0.7186, 0.8631], ["O", 0.8283, 0.6721, 0.6486], ["Dy", 0.4698, 0.7256, 0.8607], ["Hf", 0.4766, 0.3333, 0.6787], ["O", 0.1514, 0.8529, 0.6502], ["O", 0.9954, 0.5149, 0.9625], ["O", 0.0028, 0.0762, 0.9058], ["O", 0.172, 0.3373, 0.6453], ["O", 0.6853, 0.3573, 0.9643], ["Dy", 0.4916, 0.8088, 0.7424], ["O", 0.4687, 0.9758, 0.7674], ["O", 0.9981, 0.3473, 0.8701], ["O", 0.84, 0.1827, 0.648], ["O", 0.113, 0.5864, 0.8079], ["Dy", 0.3283, 0.0237, 0.8617], ["O", 0.3299, 0.0311, 0.9107], ["O", 0.017, 0.0255, 0.7677], ["O", 0.4921, 0.5165, 0.7895], ["Dy", 0.7644, 0.2659, 0.8713], ["Hf", 0.356, 0.0315, 0.7365], ["Dy", 0.278, 0.798, 0.9315], ["O", 0.163, 0.4913, 0.6997], ["Dy", 0.1895, 0.1188, 0.9342], ["O", 0.6712, 0.8451, 0.6462], ["Hf", 0.8748, 0.5545, 0.9317], ["Dy", 0.2033, 0.2417, 0.7385], ["O", 0.8329, 0.1658, 0.9624], ["Dy", 0.6854, 0.7178, 0.6791], ["Dy", 0.8488, 0.5071, 0.6779]]}, "structure_after_r2scan": {"lattice_angstrom": [[9.228, 5.328, 0.0], [-9.228, 5.328, 0.0], [0.0, 0.0, 44.86]], "sites_fractional": [["Si", 0.0033, 0.4981, 0.6112], ["Si", 0.1621, 0.8338, 0.612], ["Si", 0.9964, 0.0019, 0.6085], ["Si", 0.1676, 0.3324, 0.6095], ["Si", 0.3379, 0.6663, 0.6112], ["Si", 0.3277, 0.1633, 0.6117], ["Si", 0.4988, 0.4981, 0.6118], ["Si", 0.6655, 0.8348, 0.6108], ["Si", 0.4951, 0.9952, 0.6115], ["Si", 0.6605, 0.3265, 0.6122], ["Si", 0.8305, 0.6668, 0.6119], ["Si", 0.8319, 0.1657, 0.6107], ["C", 0.1673, 0.6682, 0.5982], ["C", 0.3292, 0.9981, 0.5978], ["C", 0.1661, 0.1657, 0.596], ["C", 0.3347, 0.499, 0.5968], ["C", 0.4995, 0.8331, 0.5964], ["C", 0.4971, 0.3304, 0.598], ["C", 0.6646, 0.6651, 0.5976], ["C", 0.8305, 0.0005, 0.596], ["C", 0.6639, 0.1643, 0.5976], ["C", 0.8316, 0.4974, 0.5992], ["C", 0.9967, 0.8321, 0.5972], ["C", 0.9993, 0.3321, 0.5965], ["Si", 0.167, 0.6674, 0.5554], ["Si", 0.3322, 0.9994, 0.5553], ["Si", 0.1671, 0.1666, 0.5544], ["Si", 0.3342, 0.5001, 0.5548], ["Si", 0.5, 0.8333, 0.5548], ["Si", 0.4992, 0.3326, 0.5553], ["Si", 0.666, 0.6662, 0.5552], ["Si", 0.8324, 0.0002, 0.5544], ["Si", 0.6661, 0.1662, 0.5552], ["Si", 0.8327, 0.4992, 0.5556], ["Si", 0.9994, 0.8327, 0.5549], ["Si", 0.9996, 0.333, 0.5547], ["C", 0.1667, 0.5, 0.5408], ["C", 0.3333, 0.8333, 0.5408], ["C", 0.1667, 1.0, 0.5408], ["C", 0.3333, 0.3333, 0.5408], ["C", 0.5, 0.6667, 0.5408], ["C", 0.5, 0.1667, 0.5408], ["C", 0.6667, 0.5, 0.5408], ["C", 0.8333, 0.8333, 0.5408], ["C", 0.6667, 1.0, 0.5408], ["C", 0.8333, 0.3333, 0.5408], ["C", 0.0, 0.6667, 0.5408], ["C", 0.0, 0.1667, 0.5408], ["Si", 0.1667, 0.5, 0.4986], ["Si", 0.3333, 0.8333, 0.4986], ["Si", 0.1667, 1.0, 0.4986], ["Si", 0.3333, 0.3333, 0.4986], ["Si", 0.5, 0.6667, 0.4986], ["Si", 0.5, 0.1667, 0.4986], ["Si", 0.6667, 0.5, 0.4986], ["Si", 0.8333, 0.8333, 0.4986], ["Si", 0.6667, 1.0, 0.4986], ["Si", 0.8333, 0.3333, 0.4986], ["Si", 0.0, 0.6667, 0.4986], ["Si", 0.0, 0.1667, 0.4986], ["C", 0.1667, 0.6667, 0.4846], ["C", 0.3333, 0.0, 0.4846], ["C", 0.1667, 0.1667, 0.4846], ["C", 0.3333, 0.5, 0.4846], ["C", 0.5, 0.8333, 0.4846], ["C", 0.5, 0.3333, 0.4846], ["C", 0.6667, 0.6667, 0.4846], ["C", 0.8333, 0.0, 0.4846], ["C", 0.6667, 0.1667, 0.4846], ["C", 0.8333, 0.5, 0.4846], ["C", 0.0, 0.8333, 0.4846], ["C", 0.0, 0.3333, 0.4846], ["Si", 0.1667, 0.6667, 0.4425], ["Si", 0.3333, 0.0, 0.4425], ["Si", 0.1667, 0.1667, 0.4425], ["Si", 0.3333, 0.5, 0.4425], ["Si", 0.5, 0.8333, 0.4425], ["Si", 0.5, 0.3333, 0.4425], ["Si", 0.6667, 0.6667, 0.4425], ["Si", 0.8333, 0.0, 0.4425], ["Si", 0.6667, 0.1667, 0.4425], ["Si", 0.8333, 0.5, 0.4425], ["Si", 0.0, 0.8333, 0.4425], ["Si", 0.0, 0.3333, 0.4425], ["C", 1.0, 0.5, 0.4286], ["C", 0.1667, 0.8333, 0.4286], ["C", 0.0, 0.0, 0.4286], ["C", 0.1667, 0.3333, 0.4286], ["C", 0.3333, 0.6667, 0.4286], ["C", 0.3333, 0.1667, 0.4286], ["C", 0.5, 0.5, 0.4286], ["C", 0.6667, 0.8333, 0.4286], ["C", 0.5, 1.0, 0.4286], ["C", 0.6667, 0.3333, 0.4286], ["C", 0.8333, 0.6667, 0.4286], ["C", 0.8333, 0.1667, 0.4286], ["Si", 1.0, 0.5, 0.3864], ["Si", 0.1667, 0.8333, 0.3864], ["Si", 0.0, 0.0, 0.3864], ["Si", 0.1667, 0.3333, 0.3864], ["Si", 0.3333, 0.6667, 0.3864], ["Si", 0.3333, 0.1667, 0.3864], ["Si", 0.5, 0.5, 0.3864], ["Si", 0.6667, 0.8333, 0.3864], ["Si", 0.5, 1.0, 0.3864], ["Si", 0.6667, 0.3333, 0.3864], ["Si", 0.8333, 0.6667, 0.3864], ["Si", 0.8333, 0.1667, 0.3864], ["C", 0.1667, 0.6667, 0.3723], ["C", 0.3333, 0.0, 0.3723], ["C", 0.1667, 0.1667, 0.3723], ["C", 0.3333, 0.5, 0.3723], ["C", 0.5, 0.8333, 0.3723], ["C", 0.5, 0.3333, 0.3723], ["C", 0.6667, 0.6667, 0.3723], ["C", 0.8333, 0.0, 0.3723], ["C", 0.6667, 0.1667, 0.3723], ["C", 0.8333, 0.5, 0.3723], ["C", 0.0, 0.8333, 0.3723], ["C", 0.0, 0.3333, 0.3723], ["H", 0.1667, 0.6667, 0.3485], ["H", 0.3333, 0.0, 0.3485], ["H", 0.1667, 0.1667, 0.3485], ["H", 0.3333, 0.5, 0.3485], ["H", 0.5, 0.8333, 0.3485], ["H", 0.5, 0.3333, 0.3485], ["H", 0.6667, 0.6667, 0.3485], ["H", 0.8333, 0.0, 0.3485], ["H", 0.6667, 0.1667, 0.3485], ["H", 0.8333, 0.5, 0.3485], ["H", 0.0, 0.8333, 0.3485], ["H", 0.0, 0.3333, 0.3485], ["Si", 0.002, 0.5057, 0.9983], ["Si", 0.1681, 0.8407, 0.9991], ["Si", 0.9992, 0.0, 0.0084], ["Si", 0.1658, 0.3351, 0.9996], ["Si", 0.3332, 0.6638, 0.9998], ["Si", 0.3458, 0.1701, 0.9996], ["Si", 0.5005, 0.5009, 0.9991], ["Si", 0.6685, 0.8316, 0.9981], ["Si", 0.4983, 0.9937, 0.9992], ["Si", 0.6728, 0.3386, 0.9997], ["Si", 0.8311, 0.6633, 0.9992], ["Si", 0.8337, 0.1701, 0.9984], ["C", 0.1689, 0.6718, 0.0129], ["C", 0.3354, 0.0009, 0.0142], ["C", 0.1709, 0.1676, 0.0126], ["C", 0.3329, 0.4983, 0.0142], ["C", 0.5016, 0.8302, 0.0134], ["C", 0.5048, 0.3375, 0.0139], ["C", 0.6671, 0.6665, 0.0133], ["C", 0.8331, 0.0022, 0.0138], ["C", 0.6657, 0.1658, 0.0129], ["C", 0.8368, 0.5021, 0.0145], ["C", 0.9985, 0.8324, 0.014], ["C", 0.0004, 0.3361, 0.0128], ["Si", 0.1673, 0.6678, 0.0554], ["Si", 0.3343, 0.9999, 0.0559], ["Si", 0.168, 0.1673, 0.0566], ["Si", 0.3333, 0.5002, 0.0559], ["Si", 0.5, 0.8321, 0.0555], ["Si", 0.5015, 0.3342, 0.0558], ["Si", 0.6659, 0.6658, 0.0554], ["Si", 0.8322, 0.0001, 0.0566], ["Si", 0.6664, 0.1668, 0.0553], ["Si", 0.8336, 0.4998, 0.0559], ["Si", 0.9994, 0.832, 0.0568], ["Si", 0.9997, 0.3347, 0.0553], ["C", 0.1667, 0.5, 0.07], ["C", 0.3333, 0.8333, 0.07], ["C", 0.1667, 1.0, 0.07], ["C", 0.3333, 0.3333, 0.07], ["C", 0.5, 0.6667, 0.07], ["C", 0.5, 0.1667, 0.07], ["C", 0.6667, 0.5, 0.07], ["C", 0.8333, 0.8333, 0.07], ["C", 0.6667, 1.0, 0.07], ["C", 0.8333, 0.3333, 0.07], ["C", 0.0, 0.6667, 0.07], ["C", 0.0, 0.1667, 0.07], ["Si", 0.1667, 0.5, 0.1123], ["Si", 0.3333, 0.8333, 0.1123], ["Si", 0.1667, 1.0, 0.1123], ["Si", 0.3333, 0.3333, 0.1123], ["Si", 0.5, 0.6667, 0.1123], ["Si", 0.5, 0.1667, 0.1123], ["Si", 0.6667, 0.5, 0.1123], ["Si", 0.8333, 0.8333, 0.1123], ["Si", 0.6667, 1.0, 0.1123], ["Si", 0.8333, 0.3333, 0.1123], ["Si", 0.0, 0.6667, 0.1123], ["Si", 0.0, 0.1667, 0.1123], ["C", 0.1667, 0.6667, 0.1263], ["C", 0.3333, 0.0, 0.1263], ["C", 0.1667, 0.1667, 0.1263], ["C", 0.3333, 0.5, 0.1263], ["C", 0.5, 0.8333, 0.1263], ["C", 0.5, 0.3333, 0.1263], ["C", 0.6667, 0.6667, 0.1263], ["C", 0.8333, 0.0, 0.1263], ["C", 0.6667, 0.1667, 0.1263], ["C", 0.8333, 0.5, 0.1263], ["C", 0.0, 0.8333, 0.1263], ["C", 0.0, 0.3333, 0.1263], ["Si", 0.1667, 0.6667, 0.1684], ["Si", 0.3333, 0.0, 0.1684], ["Si", 0.1667, 0.1667, 0.1684], ["Si", 0.3333, 0.5, 0.1684], ["Si", 0.5, 0.8333, 0.1684], ["Si", 0.5, 0.3333, 0.1684], ["Si", 0.6667, 0.6667, 0.1684], ["Si", 0.8333, 0.0, 0.1684], ["Si", 0.6667, 0.1667, 0.1684], ["Si", 0.8333, 0.5, 0.1684], ["Si", 0.0, 0.8333, 0.1684], ["Si", 0.0, 0.3333, 0.1684], ["C", 1.0, 0.5, 0.1823], ["C", 0.1667, 0.8333, 0.1823], ["C", 0.0, 0.0, 0.1823], ["C", 0.1667, 0.3333, 0.1823], ["C", 0.3333, 0.6667, 0.1823], ["C", 0.3333, 0.1667, 0.1823], ["C", 0.5, 0.5, 0.1823], ["C", 0.6667, 0.8333, 0.1823], ["C", 0.5, 1.0, 0.1823], ["C", 0.6667, 0.3333, 0.1823], ["C", 0.8333, 0.6667, 0.1823], ["C", 0.8333, 0.1667, 0.1823], ["Si", 1.0, 0.5, 0.2245], ["Si", 0.1667, 0.8333, 0.2245], ["Si", 0.0, 0.0, 0.2245], ["Si", 0.1667, 0.3333, 0.2245], ["Si", 0.3333, 0.6667, 0.2245], ["Si", 0.3333, 0.1667, 0.2245], ["Si", 0.5, 0.5, 0.2245], ["Si", 0.6667, 0.8333, 0.2245], ["Si", 0.5, 1.0, 0.2245], ["Si", 0.6667, 0.3333, 0.2245], ["Si", 0.8333, 0.6667, 0.2245], ["Si", 0.8333, 0.1667, 0.2245], ["C", 0.1667, 0.6667, 0.2386], ["C", 0.3333, 0.0, 0.2386], ["C", 0.1667, 0.1667, 0.2386], ["C", 0.3333, 0.5, 0.2386], ["C", 0.5, 0.8333, 0.2386], ["C", 0.5, 0.3333, 0.2386], ["C", 0.6667, 0.6667, 0.2386], ["C", 0.8333, 0.0, 0.2386], ["C", 0.6667, 0.1667, 0.2386], ["C", 0.8333, 0.5, 0.2386], ["C", 0.0, 0.8333, 0.2386], ["C", 0.0, 0.3333, 0.2386], ["H", 0.1667, 0.6667, 0.2624], ["H", 0.3333, 0.0, 0.2624], ["H", 0.1667, 0.1667, 0.2624], ["H", 0.3333, 0.5, 0.2624], ["H", 0.5, 0.8333, 0.2624], ["H", 0.5, 0.3333, 0.2624], ["H", 0.6667, 0.6667, 0.2624], ["H", 0.8333, 0.0, 0.2624], ["H", 0.6667, 0.1667, 0.2624], ["H", 0.8333, 0.5, 0.2624], ["H", 0.0, 0.8333, 0.2624], ["H", 0.0, 0.3333, 0.2624], ["O", 0.3004, 0.768, 0.8502], ["Dy", 0.5772, 0.3656, 0.7439], ["O", 0.8354, 0.4918, 0.7542], ["O", 0.8062, 0.6524, 0.9042], ["O", 0.5077, 0.4916, 0.6494], ["O", 0.3022, 0.1804, 0.8521], ["Dy", 0.8414, 0.9832, 0.7326], ["Dy", 0.025, 0.4567, 0.737], ["O", 0.616, 0.2922, 0.7912], ["O", 0.0411, 0.8288, 0.8503], ["O", 0.6583, 0.4877, 0.6998], ["O", 0.3605, 0.1701, 0.7603], ["O", 0.9805, 0.2321, 0.7522], ["O", 0.1928, 0.2798, 0.7904], ["O", 0.1938, 0.0184, 0.7122], ["O", 0.2826, 0.3003, 0.9108], ["O", 0.8569, 0.3074, 0.6999], ["Hf", 0.3284, 0.4702, 0.9367], ["O", 0.8461, 0.2456, 0.8118], ["Dy", 0.2677, 0.7716, 0.7987], ["O", 0.4888, 0.4998, 0.9626], ["Dy", 0.131, 0.2163, 0.8723], ["O", 0.6723, 0.6972, 0.8472], ["O", 0.9954, 0.0119, 0.6447], ["O", 0.3525, 0.8391, 0.712], ["O", 0.8534, 0.4997, 0.8507], ["O", 0.6877, 0.8431, 0.9625], ["Dy", 0.9321, 0.726, 0.7432], ["O", 0.2669, 0.9817, 0.811], ["O", 0.8382, 0.6587, 0.9636], ["O", 0.0142, 0.495, 0.6482], ["Hf", 0.9524, 0.149, 0.7944], ["Dy", 0.8548, 0.4625, 0.8027], ["O", 0.3654, 0.1756, 0.9636], ["O", 0.5146, 0.1762, 0.7101], ["Hf", 0.0535, 0.9142, 0.8082], ["O", 0.3208, 0.1644, 0.6491], ["Dy", 0.2127, 0.6867, 0.6772], ["O", 0.8906, 0.832, 0.7024], ["O", 0.3331, 0.6134, 0.9033], ["O", 0.1514, 0.8265, 0.7624], ["Dy", 0.0984, 0.5466, 0.8637], ["Dy", 0.6668, 0.7225, 0.7964], ["O", 0.8787, 0.7116, 0.7977], ["Hf", 0.2987, 0.4961, 0.7981], ["Dy", 0.6407, 0.0938, 0.681], ["O", 0.4572, 0.7196, 0.8065], ["Dy", 0.3915, 0.2438, 0.808], ["O", 0.0018, 0.0533, 0.8277], ["O", 0.0266, 0.1299, 0.6995], ["O", 0.6657, 0.0624, 0.9033], ["O", 0.6798, 0.7356, 0.7469], ["Dy", 0.7987, 0.0066, 0.9298], ["O", 0.3223, 0.6443, 0.9632], ["Dy", 0.5593, 0.1594, 0.9338], ["O", 0.3835, 0.3488, 0.7131], ["Hf", 0.0665, 0.9451, 0.6763], ["O", 0.348, 0.6644, 0.6469], ["Hf", 0.0206, 0.2897, 0.6756], ["O", 0.1701, 0.3307, 0.9632], ["O", 0.0506, 0.6236, 0.906], ["O", 0.2798, 0.4804, 0.8435], ["O", 0.6472, 0.9252, 0.7089], ["O", 0.2667, 0.5864, 0.7604], ["O", 0.0158, 0.6376, 0.7078], ["O", 0.7498, 0.9798, 0.7839], ["O", 0.6469, 0.3157, 0.65], ["Dy", 0.6178, 0.0895, 0.8], ["O", 0.7274, 0.3503, 0.9068], ["O", 0.4884, 0.9919, 0.6474], ["O", 0.4846, 0.9762, 0.9632], ["O", 0.55, 0.0952, 0.8441], ["O", 0.1615, 0.8603, 0.9628], ["Hf", 0.8403, 0.6758, 0.8631], ["O", 0.8286, 0.668, 0.6491], ["Dy", 0.4512, 0.6836, 0.8602], ["Hf", 0.4697, 0.3176, 0.6768], ["O", 0.1462, 0.8359, 0.65], ["O", 0.005, 0.5225, 0.962], ["O", 0.0056, 0.0514, 0.9075], ["O", 0.1667, 0.3281, 0.6455], ["O", 0.6873, 0.3504, 0.9634], ["Dy", 0.4777, 0.7755, 0.7411], ["O", 0.4533, 0.9357, 0.7672], ["O", 0.9917, 0.3154, 0.8719], ["O", 0.8358, 0.1738, 0.6478], ["O", 0.095, 0.5459, 0.8081], ["Dy", 0.3226, 0.9871, 0.8609], ["O", 0.3256, 0.9936, 0.91], ["O", 0.0064, 0.9918, 0.7681], ["O", 0.4819, 0.4821, 0.7901], ["Dy", 0.7594, 0.2394, 0.8709], ["Hf", 0.3322, 0.9877, 0.7369], ["Dy", 0.2476, 0.7558, 0.9326], ["O", 0.1541, 0.4678, 0.6997], ["Dy", 0.1922, 0.0676, 0.9324], ["O", 0.6718, 0.8388, 0.6468], ["Hf", 0.8547, 0.5292, 0.9327], ["Dy", 0.1894, 0.2075, 0.7385], ["O", 0.8315, 0.1626, 0.9624], ["Dy", 0.672, 0.6973, 0.6785], ["Dy", 0.8415, 0.4899, 0.6769]]}, "definitions": "The barrier for holes is the channel's valence edge less the insulator's, and that for electrons is the insulator's conduction edge less the channel's. By our own rule, the glass's valence edge passes over one filled level for every 20 anions, which in oxides usually puts it 0.2 to 0.7 eV under the highest, and with nitrogen can put it further. Its conduction edge passes over up to as many empty levels that are spread over fewer than ten atoms.", "run_times": ["r²SCAN and HSE06 on the channel's crystal in our DFT code (8 atoms): 8 s on 16 vCPUs (Intel Xeon).", "melt, quench and vibrations of the glass with PET-MAD, 6 runs (98 atoms): 1,525 to 2,389 s each on 4 vCPUs (AMD EPYC).", "r²SCAN relaxation of the glass in our DFT code, 6 runs (98 atoms): 122 to 829 s each on 16 vCPUs (AMD EPYC).", "levels of the glass in our DFT code, once with HSE06 and twice with dielectric-dependent PBE0, 6 runs (98 atoms): 315 to 816 s each on 16 vCPUs (AMD EPYC, Intel Xeon).", "melt and quench of the insulator on the channel with PET-MAD, 10 runs (270 atoms): 960 to 3,672 s each on 16 vCPUs (AMD EPYC).", "r²SCAN relaxation of the stack in our DFT code, 10 runs (366 atoms): 210 to 663 s each on 16 vCPUs (AMD EPYC, Intel Xeon)."]}